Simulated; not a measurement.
{"formula": "C17H16O3S", "space_group": "P-1", "property": "electric field gradients and quadrupole couplings", "method": {"name": "r²SCAN+rVV10", "program": "dft", "known_error": "In our tests on 74 crystals, 83 quadrupole couplings of various elements lay typically 10% from the measured ones, and within 25% four times in five, though small ones can be far off."}, "notes": ["The gradients are for atoms at rest. Vzz is the tensor's principal value of largest size. A coupling is the size of eQVzz/h, for the isotope's tabulated quadrupole moment Q (Stone, IAEA, INDC(NDS)-0833, 2021). A site's number counts its element's sites in the structure's order.", "Our tests had no ²H. Where water or a CH₃, NH₃ or NH₄ group turns, a measured coupling is an average, and can be far smaller.", "The remaining notes are on the crystal's structure and ground state.", "In a crystal of molecules, the gap in r²SCAN+rVV10 was typically 35 to 45% narrower than by G₀W₀ in our tests."], "caution": "Some of these results are doubtful; see the notes after them.", "values": {"sites": {"C1": {"Vzz_1e21_V_per_m2": 0.74, "asymmetry": 0.78}, "C2": {"Vzz_1e21_V_per_m2": 3.5, "asymmetry": 0.2}, "C3": {"Vzz_1e21_V_per_m2": 2.65, "asymmetry": 0.18}, "C4": {"Vzz_1e21_V_per_m2": 2.38, "asymmetry": 0.24}, "C5": {"Vzz_1e21_V_per_m2": 2.88, "asymmetry": 0.04}, "C6": {"Vzz_1e21_V_per_m2": 2.31, "asymmetry": 0.09}, "C7": {"Vzz_1e21_V_per_m2": -3.48, "asymmetry": 0.83}, "C8": {"Vzz_1e21_V_per_m2": 3.16, "asymmetry": 0.2}, "C9": {"Vzz_1e21_V_per_m2": 1.13, "asymmetry": 0.7}, "C10": {"Vzz_1e21_V_per_m2": -3.55, "asymmetry": 0.32}, "C11": {"Vzz_1e21_V_per_m2": 3.29, "asymmetry": 0.2}, "C12": {"Vzz_1e21_V_per_m2": 2.53, "asymmetry": 0.38}, "C13": {"Vzz_1e21_V_per_m2": 1.94, "asymmetry": 0.79}, "C14": {"Vzz_1e21_V_per_m2": -2.09, "asymmetry": 0.21}, "C15": {"Vzz_1e21_V_per_m2": 0.57, "asymmetry": 0.68}, "C16": {"Vzz_1e21_V_per_m2": 2.3, "asymmetry": 0.24}, "C17": {"Vzz_1e21_V_per_m2": 1.24, "asymmetry": 0.28}, "H1": {"Vzz_1e21_V_per_m2": 2.81, "asymmetry": 0.03, "isotope": "2H", "quadrupole_coupling_size_MHz": 0.194, "highest_NQR_line_MHz": 0.147}, "H2": {"Vzz_1e21_V_per_m2": 2.89, "asymmetry": 0.07, "isotope": "2H", "quadrupole_coupling_size_MHz": 0.2, "highest_NQR_line_MHz": 0.153}, "H3": {"Vzz_1e21_V_per_m2": 2.9, "asymmetry": 0.07, "isotope": "2H", "quadrupole_coupling_size_MHz": 0.2, "highest_NQR_line_MHz": 0.154}, "H4": {"Vzz_1e21_V_per_m2": 2.82, "asymmetry": 0.04, "isotope": "2H", "quadrupole_coupling_size_MHz": 0.195, "highest_NQR_line_MHz": 0.148}, "H5": {"Vzz_1e21_V_per_m2": 2.77, "asymmetry": 0.02, "isotope": "2H", "quadrupole_coupling_size_MHz": 0.191, "highest_NQR_line_MHz": 0.144}, "H6": {"Vzz_1e21_V_per_m2": 2.87, "asymmetry": 0.06, "isotope": "2H", "quadrupole_coupling_size_MHz": 0.199, "highest_NQR_line_MHz": 0.152}, "H7": {"Vzz_1e21_V_per_m2": 2.92, "asymmetry": 0.07, "isotope": "2H", "quadrupole_coupling_size_MHz": 0.201, "highest_NQR_line_MHz": 0.155}, "H8": {"Vzz_1e21_V_per_m2": 2.81, "asymmetry": 0.03, "isotope": "2H", "quadrupole_coupling_size_MHz": 0.194, "highest_NQR_line_MHz": 0.147}, "H9": {"Vzz_1e21_V_per_m2": 2.8, "asymmetry": 0.03, "isotope": "2H", "quadrupole_coupling_size_MHz": 0.193, "highest_NQR_line_MHz": 0.146}, "H10": {"Vzz_1e21_V_per_m2": 2.78, "asymmetry": 0.06, "isotope": "2H", "quadrupole_coupling_size_MHz": 0.192, "highest_NQR_line_MHz": 0.147}, "H11": {"Vzz_1e21_V_per_m2": 2.79, "asymmetry": 0.03, "isotope": "2H", "quadrupole_coupling_size_MHz": 0.193, "highest_NQR_line_MHz": 0.146}, "H12": {"Vzz_1e21_V_per_m2": 2.71, "asymmetry": 0.03, "isotope": "2H", "quadrupole_coupling_size_MHz": 0.187, "highest_NQR_line_MHz": 0.142}, "H13": {"Vzz_1e21_V_per_m2": 2.85, "asymmetry": 0.04, "isotope": "2H", "quadrupole_coupling_size_MHz": 0.197, "highest_NQR_line_MHz": 0.149}, "H14": {"Vzz_1e21_V_per_m2": 2.8, "asymmetry": 0.02, "isotope": "2H", "quadrupole_coupling_size_MHz": 0.193, "highest_NQR_line_MHz": 0.146}, "H15": {"Vzz_1e21_V_per_m2": 2.89, "asymmetry": 0.06, "isotope": "2H", "quadrupole_coupling_size_MHz": 0.2, "highest_NQR_line_MHz": 0.153}, "H16": {"Vzz_1e21_V_per_m2": 2.78, "asymmetry": 0.03, "isotope": "2H", "quadrupole_coupling_size_MHz": 0.192, "highest_NQR_line_MHz": 0.145}, "O1": {"Vzz_1e21_V_per_m2": 14.2, "asymmetry": 0.28, "Vzz_axis": "at 35° to its shortest bond (to C)", "isotope": "17O", "quadrupole_coupling_size_MHz": 8.77, "highest_NQR_line_MHz": 2.59}, "O2": {"Vzz_1e21_V_per_m2": 11.9, "asymmetry": 0.22, "Vzz_axis": "towards a neighbouring S", "isotope": "17O", "quadrupole_coupling_size_MHz": 7.39, "highest_NQR_line_MHz": 2.2}, "O3": {"Vzz_1e21_V_per_m2": 11.9, "asymmetry": 0.23, "Vzz_axis": "towards a neighbouring S", "isotope": "17O", "quadrupole_coupling_size_MHz": 7.39, "highest_NQR_line_MHz": 2.19}, "S": {"Vzz_1e21_V_per_m2": 1.23, "asymmetry": 0.71, "isotope": "33S", "quadrupole_coupling_size_MHz": 2.06, "highest_NQR_line_MHz": 1.11}}}, "structure": {"cell": {"a": 7.194, "b": 9.966, "c": 10.977, "alpha": 115.43, "beta": 88.75, "gamma": 106.92}, "sites": [["C", "2i", 0.082, 0.2494, 0.2097], ["C", "2i", 0.0554, 0.6574, 0.77], ["C", "2i", 0.0911, 0.6109, 0.8685], ["C", "2i", 0.1377, 0.8188, 0.3863], ["C", "2i", 0.156, 0.6193, 0.6559], ["C", "2i", 0.19, 0.8309, 0.268], ["C", "2i", 0.2043, 0.9542, 0.5059], ["C", "2i", 0.228, 0.5342, 0.8571], ["C", "2i", 0.2489, 0.1621, 0.8678], ["C", "2i", 0.269, 0.1197, 0.7233], ["C", "2i", 0.2895, 0.5382, 0.6405], ["C", "2i", 0.3034, 0.9725, 0.2688], ["C", "2i", 0.3206, 0.0968, 0.5119], ["C", "2i", 0.327, 0.4986, 0.7423], ["C", "2i", 0.352, 0.9796, 0.1374], ["C", "2i", 0.3704, 0.1062, 0.3916], ["C", "2i", 0.3621, 0.2019, 0.6548], ["H", "2i", -0.0061, 0.8742, 0.8559], ["H", "2i", 0.0104, 0.6369, 0.956], ["H", "2i", 0.0532, 0.7084, 0.3845], ["H", "2i", 0.1362, 0.2574, 0.3053], ["H", "2i", 0.0974, 0.1576, 0.8855], ["H", "2i", 0.1307, 0.6532, 0.5777], ["H", "2i", 0.1462, 0.726, 0.1724], ["H", "2i", 0.2061, 0.2873, 0.1605], ["H", "2i", 0.228, 0.9858, 0.0861], ["H", "2i", 0.2607, 0.5049, 0.9368], ["H", "2i", 0.2827, 0.0786, 0.8962], ["H", "2i", 0.3458, 0.2792, 0.932], ["H", "2i", 0.3645, 0.5083, 0.5507], ["H", "2i", 0.3862, 0.8753, 0.0667], ["H", "2i", 0.4622, 0.2149, 0.3938], ["H", "2i", 0.4756, 0.0828, 0.1545], ["O", "2i", 0.1731, 0.969, 0.6344], ["O", "2i", 0.3786, 0.5806, 0.3761], ["O", "2i", 0.4116, 0.5543, 0.1407], ["S", "2i", 0.4992, 0.3982, 0.7244]], "relaxed_in": "r²SCAN+rVV10", "starting_structure": "a measured one from the Crystallography Open Database"}, "ground_state": {"method": "r²SCAN+rVV10", "program": "dft", "energy_above_hull_meV_per_atom": 186, "magnetic_order": "none"}, "notes_on_the_results": {"notes": ["By Löwdin's projections, O1's p orbital along the axis of Vzz holds 1.27 electrons, and the two across it 1.68 each on average; O2's p orbital along the axis of Vzz holds 1.45 electrons, and the two across it 1.76 each on average; O3's p orbital along the axis of Vzz holds 1.45 electrons, and the two across it 1.76 each on average. These counts move charge from anions to cations, so they compare only between sites with like neighbours, and to about 0.03 electron. In our tests such counts followed large changes of a gradient, but not always those of about 10%.", "Where the asymmetry is near 1, Vzz's sign and axis say little.", "The remaining notes are on the crystal's structure and ground state.", "Its volume ends 6% smaller than in the measured structure from which it began. The calculation leaves out thermal and zero-point expansion."]}, "run_times": {"this_property": ["r²SCAN+rVV10 single point with electric field gradients (74 atoms, 72 k-points): 39 s on 16 vCPUs (Intel Xeon).", "r²SCAN+rVV10 single point (74 atoms, 72 k-points): 69 s on 16 vCPUs (Intel Xeon).", "Together these used 29 vCPU-minutes."]}}